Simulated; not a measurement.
{"formula": "Cd2B2O5", "space_group": "P-1", "property": "point defect", "of": {"defect": "Mn on Cd's site", "site_is_one_of": [["Cd", "2i", 0.2257, 0.3473, 0.0924], ["Cd", "2i", 0.2495, 0.7764, 0.6255]]}, "method": {"name": "HSE06 supercell at one k-point, with the atoms held where r²SCAN left them after a search in PBEsol, and corrected for its size", "program": "VASP 6.6.1, with our DFT code for the band gap and the permittivities, and pydefect 0.10.1 for the correction", "known_error": "Twelve levels of V to Ni in five semiconductors, none an oxide or halide, lay 0.2 eV too near the valence band on average and up to 0.75."}, "notes": ["Charges from +3 to −1 were calculated, in a supercell of 90 atoms whose images lie 9.5 Å apart. There, at one mean-value k-point, away from Γ, VASP relaxed 30 defect structures with PBEsol, and then, with r²SCAN, the best at each charge that the defect held. A relaxation stops, often at its first step in the second functional, once it is predicted to gain under 4 meV more in the first or 8 meV in the second, and that gain is counted. One that runs out of steps may have up to 50 meV left. The size correction (after Kumagai and Oba) uses a static permittivity of 7.3 to 11.0 by axis.", "VASP then ran HSE06 on five of the defect's structures and on the perfect cell, with the atoms held. Those are the states that were stable in r²SCAN or might become so, with any other spin that lay lowest in PBEsol but that neither of the two could hold, and the hybrid hasn't tested any other charge. The valence-band top is the perfect cell's highest level, moved by r²SCAN's step from its k-point to the true top, and the gap of 4.4 eV is HSE06's by our DFT code.", "Only the nearest neighbours are listed, so longer bonds may be left out.", "The remaining notes are on the crystal's structure and ground state.", "The gap in r²SCAN is typically 20 to 30% too narrow, by our tests."], "caution": "Some of these results are doubtful; see the notes after them.", "values": {"host_band_gap_eV": 4.36, "stable_charges": [2, 1, 0], "transition_levels": [{"charges": "+2/+1", "above_valence_band_eV": 0.23, "below_conduction_band_eV": 4.13}, {"charges": "+1/0", "above_valence_band_eV": 1.87, "below_conduction_band_eV": 2.49}]}, "structure": {"cell": {"a": 3.45, "b": 6.372, "c": 9.965, "alpha": 105.72, "beta": 90.78, "gamma": 91.82}, "sites": [["Cd", "2i", 0.2257, 0.3473, 0.0924], ["Cd", "2i", 0.2495, 0.7764, 0.6255], ["B", "2i", 0.3227, 0.8745, 0.1813], ["B", "2i", 0.3284, 0.3274, 0.656], ["O", "2i", 0.2007, 0.0802, 0.1981], ["O", "2i", 0.2569, 0.2922, 0.5177], ["O", "2i", 0.2713, 0.705, 0.0645], ["O", "2i", 0.2737, 0.524, 0.7495], ["O", "2i", 0.4767, 0.1527, 0.6999]], "relaxed_in": "r²SCAN", "starting_structure": "a measured one from the Crystallography Open Database"}, "ground_state": {"method": "r²SCAN", "program": "our DFT code", "energy_above_hull_meV_per_atom": 0, "magnetic_order": "none"}, "notes_on_the_results": {"notes": ["As the Fermi level rises through the gap, the defect's charge goes from +2 to +1, then 0. (+2/+1) lies 0.23 eV above the valence-band top and 4.13 eV below the conduction-band bottom. (+1/0) lies 1.87 eV above the valence-band top and 2.49 eV below the conduction-band bottom. No negative state was found to be stable in the gap.", "Counting from the valence-band top, the study from r²SCAN's energies, in the same gap, has (+2/+1) at 0.91 eV; (+1/0) at 2.29 eV.", "At a charge of +2, with three unpaired electrons and 90% of the atoms' spin on one Mn, it has 6 O at 1.88 to 2.14 Å, where Cd had 6 O at 2.20 to 2.54 Å. At a charge of +1, with four unpaired electrons and 96% of the atoms' spin on one Mn, it has 6 O at 1.92 to 2.35 Å, where Cd had 6 O at 2.20 to 2.54 Å. At a charge of 0, with five unpaired electrons and 97% of the atoms' spin on one Mn, it has 6 O at 2.08 to 2.43 Å, where Cd had 6 O at 2.20 to 2.54 Å.", "In HSE06 some of the charge is in a band at a charge of +3 and −1, so those are left out.", "It didn't settle on every site, so a lower one may have been missed. Where Mn has a partly filled d or f shell, its levels are less sure, since its structures and spins come from semilocal functionals, and a hybrid too can misplace such a shell. That near the valence-band top, and at so high a charge, (+2/+1) may not lie in the gap at all, given the error of the correction for the cell's size.", "In the study in r²SCAN, the last hole at a charge of +2 is bound hardly more deeply, if at all, than one that traps itself in the perfect crystal, which gains 0.81 eV with its self-interaction avoided. So it may belong or pass to the host, and that charge may not be stable. HSE06 often makes so wide a gap too narrow, by a few tenths of an eV or, in the widest, by over 2 eV, so levels may lie further from one edge or both than is given, and one just inside the true gap may be missed."]}, "run_times": {"this_property": ["Our DFT code, r²SCAN single point (18 atoms, 48 k-points): 14 s on 4 vCPUs (Intel Xeon 6975P-C).", "Our DFT code, HSE06 single point with band energies (18 atoms, 30 k-points, bands at 1 k-point): 91 s on 16 vCPUs (Intel Xeon).", "Our DFT code, r²SCAN single point with band energies (18 atoms, 96 k-points, bands at 4 k-points): 32 s on 4 vCPUs (Intel Xeon 6975P-C).", "Our DFT code, r²SCAN DFPT Γ-point phonons, permittivity and Born charges with their ground state (18 atoms, 48 k-points, further k-points of its own for the field's response): 6 s on one H100 GPU.", "pydefect, finite-size charge corrections, 34 runs: 1 to 4 s each on 4 vCPUs, summing to 77 s.", "Its runs, timed or not, include those on the perfect crystal, and the semilocal search for the defect's structures."]}}